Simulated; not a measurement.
{"material": "amorphous Al₀.₇Nb₀.₃O₁.₈ on Ga₂AsSb", "family": "amorphous insulators on silicon, germanium and other cubic channels", "design": {"channel": "Ga2AsSb", "host": "Al", "guest": "Nb", "share": 0.3, "nitrogen": 0}, "what": "one cell of amorphous Al₀.₇Nb₀.₃O₁.₈", "formula": "Al28Nb12O72", "method": "Quenched from the melt with the learned potential PET-MAD, which also gave the vibrations, and relaxed with its cell in r²SCAN (our DFT code). The gap with vibrations is from one snapshot, so its difference from the gap at rest is noisy. A gap is at Γ. It passes over one filled level for every 20 anions, and up to as many empty ones that are spread over fewer than ten atoms. The number of empty levels that are passed over is 4 in r²SCAN, 3 in HSE06, and in dielectric-dependent PBE0 3 at rest and 3 in the snapshot. So those four gaps may not all end on the same level. With 3 empty levels passed over in each, and the same filled ones, the gaps would be 3.90, 5.10, 6.58 and 6.35 eV. Our DFT code is version 0.2.0, and VASP is version 6.6.1, in our patched build r10. PET-MAD gives forces in two ways, as the gradient of its energy and by a quicker direct prediction, which needn't agree with it. This cell was quenched with the gradient, and the glasses in the method's own check against measurements with the direct forces. The optical permittivity is from r²SCAN in VASP.", "check_against_measurements": {"summary": "This method failed its check, against internal photoemission from one group on 12 channels and photoemission from seven groups on silicon. Between channels, a change in the insulator's conduction edge over the channel's valence edge was 0.68 eV off (root mean square), where 0.5 was allowed and predicting no change gives 0.70. A change of insulator was 0.69 eV off for electrons, against 0.64, and 0.87 for holes, against 0.92. Without silica, both were about twice as far off as predicting no change. Against internal photoemission, the conduction edges of insulators other than silica lay 0.5 eV too low on silicon, on average, and 0.5 eV too high on germanium. Barriers for holes were 0.7 eV too high on average, and Al₂O₃'s and HfO₂'s on silicon 0.9 to 2.3 eV too high. Nine of the alloy channels weren't compared, SiGe among them. The channel's gap, which the barrier for electrons subtracts, is unchecked, as are the density, the permittivity and the bonds.", "properties": {}}, "caveats": ["By our own rule, a cell is partly crystallised if its cations' strongest Bragg peak is over half a perfect crystal's. Glassy ones have 0.15 to 0.4 of it, and some lie between.", "The hybrid's gaps of these glasses can miss those of real films by about 2 eV either way. Silica's is 9.9 eV against a measured 8.9 (Afanas'ev and Stesmans, 2000)."], "quench_ps": 13.8, "partly_crystallised": false, "density_g_cm3": 3.499, "optical_permittivity_zz": 3.112, "gap_ev": {"r2scan": 3.933, "hse06": 5.1, "dielectric_dependent_pbe0": 6.584, "dielectric_dependent_pbe0_with_vibrations": 6.352}, "cations": {"Al": {"anions_around": 4.536, "median_bond_angstrom": 1.801}, "Nb": {"anions_around": 5.417, "median_bond_angstrom": 1.972}}, "largest_force_left_ev_angstrom": 0.057, "structure_from_learned_potential": {"lattice_angstrom": [[11.33, 0.0, 0.0], [0.0, 11.33, 0.0], [0.0, 0.0, 11.33]], "sites_fractional": [["O", 0.7018, 0.3396, 0.8723], ["Al", 0.4602, 0.7133, 0.8096], ["Al", 0.7446, 0.7395, 0.7787], ["Al", 0.2886, 0.5609, 0.3876], ["Al", 0.297, 0.9068, 0.1663], ["O", 0.2129, 0.6485, 0.0759], ["O", 0.4509, 0.695, 0.6258], ["O", 0.1402, 0.5001, 0.6911], ["Al", 0.3757, 0.3287, 0.9592], ["O", 0.2845, 0.6984, 0.4716], ["O", 0.5442, 0.0856, 0.24], ["Nb", 0.433, 0.7727, 0.3981], ["Al", 0.281, 0.9313, 0.8714], ["O", 0.9809, 0.1578, 0.8536], ["O", 0.3393, 0.2345, 0.3443], ["O", 0.0878, 0.1741, 0.3125], ["O", 0.4008, 0.8172, 0.2407], ["O", 0.7772, 0.133, 0.8142], ["O", 0.2597, 0.2547, 0.6427], ["Al", 0.9022, 0.6549, 0.9741], ["Nb", 0.2572, 0.6452, 0.6406], ["Nb", 0.6375, 0.3446, 0.0552], ["Al", 0.8178, 0.6427, 0.5301], ["Al", 0.4077, 0.2064, 0.6852], ["O", 0.4443, 0.5974, 0.3716], ["O", 0.7517, 0.9323, 0.427], ["Nb", 0.6378, 0.3394, 0.5258], ["O", 0.5583, 0.5819, 0.1589], ["O", 0.4182, 0.874, 0.8042], ["Al", 0.9191, 0.432, 0.1281], ["O", 0.7922, 0.0451, 0.62], ["Al", 0.4955, 0.4857, 0.2731], ["O", 0.0032, 0.0495, 0.1078], ["O", 0.5003, 0.7539, 0.9635], ["O", 0.2793, 0.4854, 0.5238], ["O", 0.9247, 0.5838, 0.1094], ["Nb", 0.6195, 0.7207, 0.0921], ["O", 0.6705, 0.1849, 0.0616], ["Nb", 0.9333, 0.1378, 0.2313], ["O", 0.5733, 0.9418, 0.6307], ["Al", 0.5584, 0.35, 0.7975], ["O", 0.9299, 0.3789, 0.7402], ["Al", 0.0144, 0.8959, 0.1167], ["Al", 0.5736, 0.5929, 0.6307], ["O", 0.0719, 0.4176, 0.1748], ["O", 0.3265, 0.468, 0.255], ["O", 0.9327, 0.8547, 0.2422], ["O", 0.7889, 0.0494, 0.225], ["Al", 0.8008, 0.8282, 0.3197], ["Al", 0.1255, 0.852, 0.7329], ["O", 0.5225, 0.344, 0.1877], ["O", 0.7522, 0.4338, 0.1114], ["O", 0.2628, 0.8298, 0.6546], ["O", 0.0955, 0.7071, 0.6827], ["O", 0.2617, 0.4133, 0.0095], ["Al", 0.2309, 0.1221, 0.3449], ["O", 0.5932, 0.7713, 0.4383], ["O", 0.9907, 0.7894, 0.0086], ["O", 0.8012, 0.3453, 0.536], ["O", 0.567, 0.2241, 0.6755], ["O", 0.5135, 0.4088, 0.9498], ["O", 0.7423, 0.6952, 0.9898], ["O", 0.5621, 0.4026, 0.3998], ["O", 0.0457, 0.5932, 0.9], ["O", 0.1849, 0.0093, 0.7718], ["O", 0.1497, 0.6086, 0.3134], ["O", 0.3981, 0.9077, 0.4798], ["Al", 0.1231, 0.7062, 0.9669], ["Al", 0.932, 0.4043, 0.5861], ["Al", 0.4949, 0.9158, 0.9574], ["O", 0.7638, 0.7643, 0.6191], ["O", 0.9304, 0.3609, 0.9862], ["O", 0.0917, 0.8298, 0.4433], ["O", 0.9761, 0.9039, 0.7463], ["O", 0.3011, 0.0483, 0.2304], ["O", 0.6058, 0.9231, 0.0659], ["Al", 0.1879, 0.3858, 0.5982], ["Nb", 0.8708, 0.2893, 0.8613], ["Al", 0.6592, 0.0477, 0.1417], ["Nb", 0.0504, 0.7461, 0.3265], ["O", 0.149, 0.8529, 0.1898], ["O", 0.3296, 0.6268, 0.7898], ["O", 0.5525, 0.4397, 0.668], ["O", 0.8909, 0.2856, 0.2005], ["O", 0.0329, 0.1251, 0.6267], ["O", 0.0567, 0.3314, 0.5224], ["O", 0.409, 0.2833, 0.8168], ["O", 0.6955, 0.7812, 0.2221], ["O", 0.6079, 0.6616, 0.7725], ["O", 0.9314, 0.558, 0.5947], ["Al", 0.0446, 0.1765, 0.4717], ["Al", 0.7683, 0.0832, 0.4667], ["Al", 0.4042, 0.9095, 0.6365], ["Nb", 0.9267, 0.0552, 0.7319], ["O", 0.6893, 0.557, 0.535], ["O", 0.1809, 0.8173, 0.88], ["O", 0.7178, 0.8936, 0.8155], ["O", 0.6537, 0.1863, 0.4612], ["O", 0.383, 0.2073, 0.0554], ["O", 0.366, 0.0629, 0.656], ["Al", 0.0077, 0.5884, 0.7446], ["Al", 0.6694, 0.8591, 0.5382], ["O", 0.9049, 0.1316, 0.4151], ["O", 0.8676, 0.6538, 0.8109], ["Al", 0.2081, 0.1, 0.6416], ["Nb", 0.6512, 0.0321, 0.7605], ["Nb", 0.4278, 0.1917, 0.2129], ["Nb", 0.2051, 0.4965, 0.138], ["O", 0.8779, 0.709, 0.3979], ["O", 0.1836, 0.09, 0.487], ["O", 0.5376, 0.0496, 0.8728], ["O", 0.3448, 0.9415, 0.0146]]}, "structure_after_r2scan": {"lattice_angstrom": [[11.417, 0.079, 0.081], [0.079, 11.021, 0.191], [0.081, 0.191, 11.403]], "sites_fractional": [["O", 0.697, 0.3434, 0.8705], ["Al", 0.4609, 0.7053, 0.8302], ["Al", 0.7371, 0.7329, 0.7854], ["Al", 0.2886, 0.5662, 0.3887], ["Al", 0.2973, 0.9061, 0.1606], ["O", 0.2073, 0.6401, 0.0762], ["O", 0.4644, 0.7199, 0.6006], ["O", 0.1417, 0.4978, 0.6907], ["Al", 0.3753, 0.3262, 0.9618], ["O", 0.281, 0.7041, 0.4724], ["O", 0.5493, 0.0773, 0.2489], ["Nb", 0.4367, 0.7804, 0.3983], ["Al", 0.2829, 0.9263, 0.8659], ["O", 0.9807, 0.1608, 0.8509], ["O", 0.3387, 0.2311, 0.3427], ["O", 0.0876, 0.1644, 0.3092], ["O", 0.4009, 0.818, 0.2387], ["O", 0.7771, 0.1315, 0.8199], ["O", 0.2607, 0.2513, 0.6455], ["Al", 0.8995, 0.6555, 0.9665], ["Nb", 0.2558, 0.6451, 0.6375], ["Nb", 0.6311, 0.3446, 0.0542], ["Al", 0.8158, 0.6462, 0.5267], ["Al", 0.4072, 0.2023, 0.6923], ["O", 0.4427, 0.6018, 0.3726], ["O", 0.755, 0.941, 0.4355], ["Nb", 0.6391, 0.3487, 0.5293], ["O", 0.5653, 0.5854, 0.1644], ["O", 0.4201, 0.8656, 0.8055], ["Al", 0.9144, 0.4277, 0.1257], ["O", 0.7945, 0.0541, 0.6271], ["Al", 0.4949, 0.4882, 0.276], ["O", 0.0024, 0.0556, 0.1014], ["O", 0.4998, 0.7503, 0.974], ["O", 0.2807, 0.4851, 0.5249], ["O", 0.9139, 0.5825, 0.1027], ["Nb", 0.6291, 0.7255, 0.0943], ["O", 0.6748, 0.1823, 0.0651], ["Nb", 0.9349, 0.1288, 0.2328], ["O", 0.5754, 0.9485, 0.6274], ["Al", 0.5537, 0.3543, 0.7978], ["O", 0.9315, 0.3918, 0.7427], ["Al", 0.0208, 0.8969, 0.1103], ["Al", 0.5742, 0.6033, 0.6274], ["O", 0.0629, 0.4167, 0.1837], ["O", 0.3275, 0.4695, 0.2612], ["O", 0.9437, 0.8655, 0.2422], ["O", 0.7897, 0.0266, 0.2268], ["Al", 0.8029, 0.8585, 0.3109], ["Al", 0.1247, 0.85, 0.7361], ["O", 0.5216, 0.3453, 0.1912], ["O", 0.7468, 0.4303, 0.1053], ["O", 0.2629, 0.8291, 0.6559], ["O", 0.0947, 0.706, 0.6815], ["O", 0.2595, 0.3979, 0.0279], ["Al", 0.2325, 0.1164, 0.3442], ["O", 0.5981, 0.7838, 0.4199], ["O", 0.9903, 0.7908, 0.0056], ["O", 0.8037, 0.3382, 0.5462], ["O", 0.5663, 0.224, 0.6812], ["O", 0.5075, 0.4147, 0.9475], ["O", 0.7401, 0.7012, 0.975], ["O", 0.5646, 0.4077, 0.4007], ["O", 0.0431, 0.5905, 0.8973], ["O", 0.1809, 0.0075, 0.7727], ["O", 0.1483, 0.6086, 0.3172], ["O", 0.3966, 0.9188, 0.4754], ["Al", 0.1188, 0.6998, 0.9672], ["Al", 0.9319, 0.4041, 0.5858], ["Al", 0.4931, 0.9175, 0.9569], ["O", 0.7492, 0.7579, 0.62], ["O", 0.927, 0.3559, 0.9863], ["O", 0.0898, 0.84, 0.4431], ["O", 0.9749, 0.8979, 0.756], ["O", 0.3022, 0.0484, 0.2262], ["O", 0.6015, 0.9222, 0.0665], ["Al", 0.1869, 0.3832, 0.5969], ["Nb", 0.8668, 0.2922, 0.861], ["Al", 0.6601, 0.0422, 0.1455], ["Nb", 0.0469, 0.7502, 0.3342], ["O", 0.1526, 0.8523, 0.1823], ["O", 0.3452, 0.6187, 0.7757], ["O", 0.5469, 0.4457, 0.6652], ["O", 0.8851, 0.279, 0.2032], ["O", 0.031, 0.1204, 0.6246], ["O", 0.0578, 0.3317, 0.5211], ["O", 0.4051, 0.2859, 0.8183], ["O", 0.7154, 0.7838, 0.2131], ["O", 0.5997, 0.6563, 0.7745], ["O", 0.9333, 0.562, 0.5873], ["Al", 0.0445, 0.1732, 0.4701], ["Al", 0.7706, 0.0923, 0.477], ["Al", 0.4115, 0.8975, 0.6326], ["Nb", 0.927, 0.0547, 0.7361], ["O", 0.6901, 0.5536, 0.5336], ["O", 0.187, 0.8069, 0.8784], ["O", 0.7115, 0.8909, 0.8134], ["O", 0.653, 0.1926, 0.4657], ["O", 0.4067, 0.2007, 0.0552], ["O", 0.3678, 0.0559, 0.6617], ["Al", 0.005, 0.5815, 0.7429], ["Al", 0.6628, 0.8599, 0.5333], ["O", 0.906, 0.13, 0.4149], ["O", 0.8653, 0.6477, 0.8057], ["Al", 0.2122, 0.095, 0.6399], ["Nb", 0.6498, 0.0368, 0.7573], ["Nb", 0.4325, 0.1864, 0.2164], ["Nb", 0.2011, 0.489, 0.1501], ["O", 0.876, 0.7218, 0.3975], ["O", 0.1854, 0.0892, 0.4877], ["O", 0.5338, 0.0514, 0.8689], ["O", 0.3419, 0.9421, 0.0084]]}, "run_times": ["r²SCAN and HSE06 on the channel's crystal in our DFT code (8 atoms): 91 s on 16 vCPUs (AMD EPYC).", "melt and quench of the insulator on the channel with PET-MAD, 10 runs (257 atoms): 615 to 1,809 s each on 16 vCPUs (AMD EPYC, Intel Xeon).", "r²SCAN relaxation of the stack in our DFT code, 10 runs (257 atoms): 225 to 417 s each on 16 vCPUs (AMD EPYC, Intel Xeon).", "melt, quench and vibrations of the glass with PET-MAD, on its energy's gradient, 6 runs (112 atoms): 5,863 to 6,122 s each on 4 vCPUs (AMD EPYC).", "r²SCAN relaxation of the glass in our DFT code, 6 runs (112 atoms): 132 to 457 s each on 16 vCPUs (AMD EPYC).", "levels of the glass in our DFT code, once with HSE06 and twice with dielectric-dependent PBE0, 6 runs (112 atoms): 163 to 801 s each on 16 vCPUs (AMD EPYC, Intel Xeon)."]}